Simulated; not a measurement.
{"formula": "Al2GeCl8", "space_group": "C2/m", "property": "spin–orbit splittings at the band edges", "method": {"name": "r²SCAN with spin–orbit coupling", "program": "dft", "known_error": "In our tests on 11 semiconductors with no atom heavier than tellurium, r²SCAN's split-off energies were typically 5% under the measured ones (in Carrier and Wei, arXiv:cond-mat/0403409), while its gaps are usually too narrow, and its spin splittings have had only one test against measurement (Sakano et al., arXiv:1205.3005)."}, "notes": ["The bands, and so the gap, were made self-consistent with spin–orbit coupling, with no atom moved.", "The crystal has an inversion, which with time reversal keeps every level twofold, so no band's spins are split.", "Coordinates of k are in the reciprocal axes of the conventional cell.", "The remaining notes are on the crystal's structure and ground state.", "The gap of a halide in r²SCAN+rVV10 is typically 25 to 35% too narrow, by our tests."], "caution": "The crystal's structure or ground state is in some doubt; see the notes after the results.", "structure": {"cell": {"a": 12.775, "b": 7.623, "c": 6.117, "beta": 96.39}, "sites": [["Al", "4i", 0.1859, 0, 0.6377], ["Ge", "2a", 0, 0, 0], ["Cl", "4i", 0.1766, 0, 0.2816], ["Cl", "4i", 0.3459, 0, 0.7596], ["Cl", "8j", 0.0981, 0.2209, 0.7489]], "relaxed_in": "r²SCAN+rVV10", "starting_structure": "a calculated one from the Open Quantum Materials Database"}, "values": {"r²SCAN_gap_without_the_coupling_eV": 4.03, "r²SCAN_gap_with_the_coupling_eV": 4.01, "valence_top_at": "near k = (0.86, 0, −0.24)", "conduction_bottom_at": "zone-boundary point k = (0, 0, 0.5)", "valence_spin_splitting_meV": 0, "valence_spin_splitting_coefficient_α_eV_Å": 0, "conduction_spin_splitting_meV": 0, "conduction_spin_splitting_coefficient_α_eV_Å": 0}, "ground_state": {"method": "r²SCAN+rVV10", "program": "dft", "energy_above_hull_meV_per_atom": 46, "magnetic_order": "none"}, "notes_on_the_results": {"notes": ["Without the coupling, neither edge is a threefold level that lies clear of the other bands, so no split-off energy is given.", "The remaining notes are on the crystal's structure and ground state.", "The crystal's relaxation moved far from the starting structure."]}, "run_times": {"this_property": ["r²SCAN single point, 2 runs (11 atoms): 9 s (30 k-points) and 17 s (126 k-points) on 4 vCPUs (Intel Xeon).", "r²SCAN single point with band energies (11 atoms, 30 k-points, bands at 79 k-points): 9 s on 16 vCPUs (Intel Xeon).", "r²SCAN single point with band energies, 2 runs (11 atoms, 30 k-points): 18 s (bands at 33 k-points) and 20 s (bands at 15 k-points) on 4 vCPUs (Intel Xeon).", "r²SCAN+SOC single point with band energies (11 atoms, 30 k-points, with a search for the band edges over many further k-points): 15 s on 16 vCPUs (Intel Xeon).", "Together these used 11 vCPU-minutes."]}}